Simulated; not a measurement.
{"formula": "MnNi2Ge3", "space_group": "Cmmm", "property": "Bader charges", "method": {"name": "r²SCAN, with Bader's analysis of the density", "program": "our DFT code", "known_error": "In our tests on over 100 crystals, our DFT code's and VASP's mean charges of an element differed by 0.01 e in the median, and by about 0.3 e at most, in perchlorates, where our DFT code's match a calculation with all the electrons."}, "notes": ["A Bader charge is not an oxidation state: in a salt it's usually smaller, and in an alloy it also counts how the atoms share the space.", "Our own script averages the atoms' charges, and gives any maximum of the density on a bond between two like atoms of a non-metal or metalloid to those atoms.", "Electrons between the atoms, as in an electride, count as an atom's unless the density has a maximum there.", "The remaining notes are on the crystal's structure and ground state.", "r²SCAN can give a metal moments that are too large, or that the real one lacks, and can choose the wrong order."], "values": {"mean_charges_e": {"Mn": 0.54, "Ni": -0.19, "Ge": -0.05}, "mean_basin_volumes_Å3": {"Mn": 10.9, "Ni": 11.7, "Ge": 17.8}}, "structure": {"cell": {"a": 4.981, "b": 8.961, "c": 3.932}, "sites": [["Mn", "2a", 0, 0, 0], ["Ni", "4e", 0.25, 0.25, 0], ["Ge", "2b", 0.5, 0, 0], ["Ge", "4j", 0, 0.1738, 0.5]], "relaxed_in": "r²SCAN", "starting_structure": "a calculated one from the Open Quantum Materials Database"}, "ground_state": {"method": "r²SCAN", "program": "our DFT code", "energy_above_hull_meV_per_atom": 121, "magnetic_order": "antiferromagnetic"}, "run_times": {"this_property": ["Our DFT code, r²SCAN single point with Bader charges (12 atoms, 504 k-points, spin-polarised): 42 s on 16 vCPUs (Intel Xeon)."]}}